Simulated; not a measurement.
{"formula": "MnPd12Sn3", "space_group": "P4/mmm", "property": "Mössbauer parameters", "of": {"nucleus": "119Sn"}, "method": {"name": "r²SCAN", "program": "dft", "known_error": "In our tests its isomer shifts missed 27 measured ones by 0.12 mm/s on average, and its splittings were typically a quarter off, and too large for tin(II)."}, "notes": ["The parameters are for atoms at rest. Velocities are for the γ ray of 23.87 keV. The splitting has the sign of eQVzz, for the excited level's tabulated quadrupole moment Q of −132 mb (Stone, IAEA, INDC(NDS)-0833, 2021). A site's number counts its element's sites in the structure's order.", "The hyperfine field rests on the calculated magnetic order, leaves out its orbital and dipolar parts, and isn't given as a value. At Sb in Pd₂MnSb it was 15% too large (Phys. Rev. C 13, OSTI 7362589).", "The isomer shift is against CaSnO₃ or SnO₂, from the density at the nucleus by a straight line that is fitted to the measured shifts of 27 sites. How well it ranks similar crystals hasn't been tested.", "Spin–orbit coupling is left out, which can move the gradients at and beside Sn. In our tests it moved some heavy elements' by next to nothing, and Bi's in Bi₂Se₃ by over half.", "The gradients are those of the magnetic state, whose order, uneven filling of the orbitals or slight distortion can give a site a gradient or an asymmetry that the structure's symmetry forbids.", "The remaining notes are on the crystal's structure and ground state.", "r²SCAN can give a metal moments that are too large, or that the real one lacks, and can choose the wrong order."], "caution": "The crystal's structure or ground state is in some doubt; see the notes after the results.", "structure": {"cell": {"a": 3.991, "c": 15.816}, "sites": [["Mn", "1a", 0, 0, 0], ["Pd", "1c", 0.5, 0.5, 0], ["Pd", "1d", 0.5, 0.5, 0.5], ["Pd", "2h", 0.5, 0.5, 0.2477], ["Pd", "4i", 0, 0.5, 0.1209], ["Pd", "4i", 0, 0.5, 0.3732], ["Sn", "1b", 0, 0, 0.5], ["Sn", "2g", 0, 0, 0.2452]], "relaxed_in": "r²SCAN", "starting_structure": "a calculated one from the Alexandria database"}, "values": {"sites": {"Sn1": {"isomer_shift_mm_per_s": 1.68, "quadrupole_splitting_mm_per_s": 0.01, "Vzz_1e21_V_per_m2": -0.075, "asymmetry": 0, "Vzz_axis": "along c", "contact_hyperfine_field_T": null}, "Sn2": {"isomer_shift_mm_per_s": 1.68, "quadrupole_splitting_mm_per_s": 0.06, "Vzz_1e21_V_per_m2": -0.74, "asymmetry": 0, "Vzz_axis": "along c", "contact_hyperfine_field_T": null}}, "mean_isomer_shift_mm_per_s": 1.68}, "ground_state": {"method": "r²SCAN", "program": "dft", "energy_above_hull_meV_per_atom": 11, "magnetic_order": "ferromagnetic", "kind_of_order_is_decided_in_this_method": false}, "notes_on_the_results": {"notes": ["At Sn1 the calculation gives a contact hyperfine field of −1.6 T, counted as positive along the crystal's net spin moment.", "At Sn2 the calculation gives a contact hyperfine field of −18.9 T, counted as positive along the crystal's net spin moment.", "By Löwdin's projections, Sn1's valence shell holds 1.42 s and 2.47 p electrons, of which the p orbital along the axis of Vzz holds 0.83 electrons, and the two across it 0.82 each on average; Sn2's valence shell holds 1.42 s and 2.49 p electrons, of which the p orbital along the axis of Vzz holds 0.85 electrons, and the two across it 0.82 each on average. These counts move charge from anions to cations, so they compare only between sites with like neighbours, and to about 0.03 electron. In our tests an imbalance of under 0.2 electron followed the gradient poorly. In a few test crystals an s electron was worth about +3.6 mm/s of shift, and a p electron −0.4.", "The remaining notes are on the crystal's structure and ground state.", "The magnetic order is undecided, since the lowest states are too close to rank with confidence."]}, "run_times": {"this_property": ["r²SCAN single point with electric field gradients, 2 runs (16 atoms, spin-polarised): 43 s (392 k-points) and 65 s (726 k-points) on 16 vCPUs (AMD EPYC).", "r²SCAN single point (16 atoms, 1,152 k-points, spin-polarised): 1.9 min on 16 vCPUs (AMD EPYC).", "Together these used 59 vCPU-minutes."]}}